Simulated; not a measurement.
{"formula": "BaCo2Ga3Al6", "space_group": "P6/mmm", "property": "plasma frequency and Fermi velocity", "method": {"name": "r²SCAN", "program": "The DFT code and BoltzTraP2 26.3.1", "known_error": "In our tests on 28 metals, its plasma frequencies missed the measured ones by 13% in the median and were mostly too high, most of all in the magnets Fe and FeSn, at 1.7 and 2.6 times the measured."}, "notes": ["BoltzTraP2 interpolated the bands from 108 irreducible k-points. The sums over the Fermi surface are at 300 K, without spin–orbit coupling. The plasma frequency is Drude's, unscreened. All electrons are taken to have one mean free path λ, which isn't calculated. Correlations that make electrons heavier are left out.", "The remaining notes are on the crystal's structure and ground state.", "r²SCAN puts the magnetic metals Cr, Fe and Co too low in energy beside many of their compounds, so one that has been made can seem unstable, most of all where that element is among its competing phases."], "structure": {"cell": {"a": 7.89, "c": 3.933}, "sites": [["Ba", "1a", 0, 0, 0], ["Co", "2c", "1/3", "2/3", 0], ["Ga", "3f", 0.5, 0, 0], ["Al", "6m", 0.216, 0.432, 0.5]], "relaxed_in": "r²SCAN", "starting_structure": "a calculated one from the Open Quantum Materials Database"}, "values": {"plasma_frequency_eV": 3.38, "rms_fermi_velocity_1e5_m_per_s": 7.4, "resistivity_times_mean_free_path_1e-16_ohm_m2": 32.8, "lowest_plasma_frequency_eV": 2.84, "highest_plasma_frequency_eV": 4.27, "resistivity_times_mean_free_path_along_best_axis_1e-16_ohm_m2": 22.0, "resistivity_times_mean_free_path_along_worst_axis_1e-16_ohm_m2": 43.5}, "ground_state": {"method": "r²SCAN", "program": "dft", "energy_above_hull_meV_per_atom": 65, "magnetic_order": "none"}, "notes_on_the_results": {"notes": ["The plasma frequency is 2.84 eV in the ab plane and 4.27 along c, with a root mean square of 3.38. On their own k-mesh, these sums have 0.14 states per eV and atom at the Fermi level.", "The resistivity times λ is 43.5 × 10⁻¹⁶ Ω m² in the ab plane and 22.0 along c, with a harmonic mean of 32.8."]}, "run_times": {"this_property": ["r²SCAN single point with band energies (12 atoms, 250 k-points, bands at 49 k-points): 18 s on 4 vCPUs (AMD EPYC).", "r²SCAN single point with band energies, 2 runs (12 atoms, 250 k-points): 9 s (bands at 108 k-points) and 14 s (bands at 320 k-points) on 16 vCPUs (AMD EPYC).", "BoltzTraP2, band interpolation and Boltzmann transport, 2 runs (12 atoms, 7 bands): 4 s (49 irreducible k-points) and 4 s (108 irreducible k-points) on 4 vCPUs (AMD EPYC).", "Together these used 7.9 vCPU-minutes."]}}